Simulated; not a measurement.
{"formula": "ScPd6Cu5", "space_group": "Cmmm", "property": "orbital make-up of the electronic states", "method": {"name": "r²SCAN, with Löwdin's projections of the states", "program": "our DFT code", "known_error": "In our tests on 61 crystals, our DFT code and VASP agreed within 0.05 eV on a centre and 1 point on a share nine times in ten, but another choice of orbitals often changes a share by 10 to 60% of itself, and typically moves a centre by 0.1 eV, or by 0.3 for an early metal's d and 0.7 for a metal's p."}, "notes": ["Our DFT code projects the states on free atoms' orbitals, made orthogonal by Löwdin's method, and our own script averages over energy, so counts and shares are approximate.", "A shell's centre is the mean energy of the middle 80% of its filled states, over all its element's atoms, and its marks are the means around their 10% and 90% points. Its count includes its share of the bonds, so a formally empty shell has one too.", "Energies are from the Fermi level, and states are counted down to −12 eV, or −17 for Sc 3d. A shell may have gaps between its marks, so its centre is a mean and needn't be a level. Weight in a distant band can pull a mark far out, and the centre too.", "Densities of states are of both spins, and are converged to about 5%, except beside narrow peaks and in dips. Those at the Fermi level are averaged over about 0.1 eV, so beside a steep edge they take in its tail.", "The d shell of Sc is wide enough to take in part of the neighbours' states, so its weight in the filled states and at the Fermi level can be too high."], "caution": "Some of these results are doubtful; see the notes after them.", "structure": {"cell": {"a": 4.251, "b": 12.723, "c": 6.124}, "sites": [["Sc", "2a", 0, 0, 0], ["Pd", "4l", 0, 0.5, 0.259], ["Pd", "8n", 0, 0.1699, 0.2552], ["Cu", "2d", 0, 0, 0.5], ["Cu", "4i", 0, 0.3327, 0], ["Cu", "4j", 0, 0.3357, 0.5]], "relaxed_in": "r²SCAN", "starting_structure": "a calculated one from the Alexandria database"}, "values": {"filled_shells": {"Sc 3d": {"electrons_per_atom": 1.7, "centre_eV": -3.13, "lower_mark_eV": -5.0, "upper_mark_eV": -0.9}, "Pd 4d": {"electrons_per_atom": 9.4, "centre_eV": -2.96, "lower_mark_eV": -4.7, "upper_mark_eV": -1.0}, "Cu 3d": {"electrons_per_atom": 9.8, "centre_eV": -2.2, "lower_mark_eV": -4.0, "upper_mark_eV": -1.1}}, "states_at_the_fermi_level_per_eV_per_atom": 0.24, "mean_states_per_eV_per_atom_in_ranges_from_the_fermi_level": {"−1.5 to 0 eV": 1.43, "−0.3 to 0 eV": 0.27, "0 to 0.3 eV": 0.21, "0 to 1.5 eV": 0.32}, "shares_at_the_fermi_level_percent": {"Pd 4d": 26, "Cu 3d": 21, "Sc 3d": 8, "the rest": 45}, "states_at_the_fermi_level_per_eV_per_atom_of_its_element": {"Sc 3d": 0.24, "Pd 4d": 0.12, "Cu 3d": 0.12}}, "ground_state": {"method": "r²SCAN", "program": "our DFT code", "energy_above_hull_meV_per_atom": 15, "magnetic_order": "none"}, "notes_on_the_results": {"notes": ["Within 1.5 eV of the Fermi level the density of states, per eV and atom and averaged over about 0.1 eV, is highest (3.98) at the lower end of that range. Within 1.5 eV of the Fermi level it is lowest (0.17) at +0.35 eV.", "The rest of the states lies in shells that aren't named, such as most elements' outer s, or in no orbital, as between the atoms. At the Fermi level it is so large that the named shells are a poor description. Most metals' empty p shells aren't projected on, so their neighbours' counts and shares take in part of that weight."]}, "run_times": {"this_property": ["Our DFT code, r²SCAN single point with density of states (12 atoms, 486 k-points, 2,816-point k-mesh for the density of states): 67 s on 16 vCPUs (Intel Xeon)."]}}